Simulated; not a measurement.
{"formula": "ScPdSb", "space_group": "F-43m", "property": "point defect", "of": {"defect": "Sc vacancy"}, "method": {"name": "HSE06 supercell at one k-point, with the atoms held where r²SCAN left them after a search in PBEsol, and corrected for its size", "program": "VASP 6.6.1, with our DFT code for the band gap and the permittivities, our DFT code for the step to the valence-band top, and pydefect 0.10.1 for the correction", "known_error": "This sort of defect wasn't checked systematically, but donors' levels deeper than 0.1 eV were 0.3 eV from measured ones on average, and anion vacancies' 0.5 eV. Any check of this hybrid's levels against measurement, here or in the notes, used r²SCAN's step from the supercell's highest filled level to the valence-band top. None was repeated with the hybrid's own step, which is used here. That step is calculated in our DFT code, and is taken to be the same in VASP."}, "notes": ["This method can miss carriers that trap themselves on low-spin Co in its oxides, so it may miss one on Pd here, and a shallow level may in truth be deep.", "A shallow level's depth isn't the hybrid's own, since the model takes its mass and permittivity from the study in r²SCAN."], "caution": "Some of these results are doubtful; see the notes after them.", "structure": {"cell": {"a": 6.342}, "sites": [["Sc", "4a", 0, 0, 0], ["Pd", "4c", 0.25, 0.25, 0.25], ["Sb", "4b", 0.5, 0.5, 0.5]], "relaxed_in": "r²SCAN", "starting_structure": "a calculated one from the Materials Project"}, "values": {"host_band_gap_eV": 0.47, "stable_charges": null, "transition_levels": [{"charges": "0/-1", "above_valence_band_eV": 0.02, "below_conduction_band_eV": 0.45, "kind": "shallow acceptor"}, {"charges": "-1/-2", "above_valence_band_eV": 0.08, "below_conduction_band_eV": 0.39, "kind": "shallow acceptor"}, {"charges": "-2/-3", "above_valence_band_eV": 0.18, "below_conduction_band_eV": 0.29, "kind": "shallow acceptor"}]}, "ground_state": {"method": "r²SCAN", "program": "our DFT code", "energy_above_hull_meV_per_atom": 0, "magnetic_order": "none"}, "notes_on_the_results": {"notes": ["Charges from +3 to −3 were calculated, in a supercell of 48 atoms whose images lie 11.0 Å apart. There, at one mean-value k-point, away from Γ, VASP relaxed 17 defect structures with PBEsol, and then, with r²SCAN, the best at each charge that the defect held. A relaxation stops, often at its first step in the second functional, once it is predicted to gain under 4 meV more in the first or 8 meV in the second, and that gain is counted. One that runs out of steps may have up to 50 meV left. The size correction (after Kumagai and Oba) uses a static permittivity of 19.4.", "VASP then ran HSE06 on four of the defect's structures and on the perfect cell, with the atoms held. Those are the states that were stable in r²SCAN or might become so, and the hybrid hasn't tested any other charge. The valence-band top is the perfect cell's highest level, moved by HSE06's own step from its k-point to the true top, and the gap of 0.5 eV is HSE06's by our DFT code. These values leave out spin–orbit coupling, which narrows the ground state's gap by 0.06 eV. The step from the perfect cell's highest filled level to the valence-band top is 0.63 eV, by two HSE06 runs in our DFT code on r²SCAN's structures: the perfect supercell at its one k-point, and the crystal's own cell on a k-mesh. Having only one k-point shifts that level, usually downwards through the exact exchange, and counting the step from it cancels that error.", "The level (0/−1) is shallow: no deeper state of its hole was found, and a hydrogen-like model with a calculated band mass of 0.56 free-electron masses binds it by roughly 0.02 eV. (−1/−2) is shallow: no deeper state of its hole was found, and a hydrogen-like model with a calculated band mass of 0.56 free-electron masses binds it by roughly 0.082 eV. (−2/−3) is shallow: no deeper state of its hole was found, and a hydrogen-like model with a calculated band mass of 0.56 free-electron masses binds it by roughly 0.18 eV.", "Counting from the valence-band top, the study from r²SCAN's energies, in the same gap, has (0/−1) not settled; (−1/−3) not settled. Not all of that study's levels are settled.", "At a charge of −3, its 4 nearest Pd (at first 2.75 Å away) move about 0.1 Å outwards, and its 6 nearest Sb (at first 3.17 Å away) move about 0.05 Å inwards.", "In HSE06 some of the charge is in a band at a charge of 0, −1 and −2, so those are left out.", "These further numbers aren't settled. States at a charge of 0, −1 and −2 aren't counted, since some of the charge is in a band. If they are counted, then by HSE06's own states, at 0, −1, −2 and −3, (0/−1) lies 0.24 eV inside the valence band, (−1/−2) lies 0.12 eV inside the valence band and (−2/−3) lies 0.00 eV above the valence-band top. The energy of so spread a hole depends on the cell. At its one k-point, the perfect crystal's highest filled level lies 0.63 eV below the valence-band top, and the hole gains up to 0.13 eV by exchange with itself.", "This study doesn't settle the stable charges, so no value is given for them.", "The remaining notes are on the crystal's structure and ground state.", "Without spin–orbit coupling, a narrow gap in r²SCAN of a compound of Sb, Te, Hg or Tl can be too wide as well as too narrow."]}, "run_times": {"this_property": ["Our DFT code, r²SCAN single point (3 atoms, 5×5×5 k-mesh): 5 s on 4 vCPUs (AMD EPYC).", "Our DFT code, HSE06 single point with band energies (3 atoms, 6×6×6 k-mesh, bands at 1 k-point): 17 s on 16 vCPUs (AMD EPYC).", "Our DFT code, r²SCAN single point with band energies (3 atoms, 7×7×7 k-mesh, bands at 4 k-points): 6 s on 4 vCPUs (AMD EPYC).", "Our DFT code, r²SCAN DFPT Γ-point phonons, permittivity and Born charges with their ground state (3 atoms, 7×7×7 k-mesh, further k-points of its own for the field's response): 25 s on 4 vCPUs (AMD EPYC).", "pydefect, finite-size charge corrections, 24 runs: 1 to 3 s each on 4 vCPUs, summing to 52 s.", "Our DFT code, HSE06 single point of the perfect supercell for the step to the valence-band top (48 atoms, 1 k-point): 14 s on 16 vCPUs (Intel Xeon).", "Our DFT code, HSE06 single point with band edges for the step to the valence-band top (3 atoms, 392 k-points): 8 s on 16 vCPUs (Intel Xeon).", "Its runs, timed or not, include those on the perfect crystal, and the semilocal search for the defect's structures."]}}